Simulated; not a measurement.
{"property": "hyperfine couplings of a paramagnetic defect, as ESR and ENDOR would see them", "host": "rutile GeO₂", "formula": "GeO2", "defect": "N on a site of O next to N on a site of O", "symbol": "N_O–N_O", "charge": 1, "spin_S": "1/2", "method": "Every coupling is calculated by DFT, and not measured, in the plane-wave PAW program VASP 6.6.1 (a patched build), with the tensors as in Szász, Hornos, Marsman and Gali (Phys. Rev. B 88, 075202). Each is under its method's name: the screened hybrid HSE06; DD-PBE0, an unscreened hybrid with a share of 1/ε∞ = 0.249 of exact exchange (with ε∞ from r²SCAN in our DFT code); the meta-GGA r²SCAN; or the GGA PBEsol. With less exact exchange a trapped carrier tends to spread further. The cell has 144 sites, on r²SCAN's lattice from our DFT code, with the Γ point alone, a cutoff of 400 eV and the PAW files Ge_d_GW, N and O. The starting structure and the spin came from an earlier search over sites, shapes and spins, in r²SCAN and HSE06 in our DFT code. HSE06 relaxed it at that spin, aiming at forces under 0.05 eV/Å. Each method was then made self-consistent at that one structure and spin, from HSE06's orbitals. The contact term includes VASP's perturbative term for the core's polarisation at N and O, which VASP finds with a GGA's potential in every method. It leaves out the frozen core's polarisation at Ge. The calculation is scalar-relativistic, with no spin–orbit coupling, and so has no g shift and no orbital term. It has no vibrations either. Nuclear spins, moments and abundances are from EasySpin's table, after Stone (IAEA INDC(NDS)-0658 and 0650).", "lab_check": "For nuclei other than transition-metal guests' own, the method passed its check against 73 measured couplings of 45 centres: HSE06's median error in a coupling's size was 7%, with 65 within 30%. DD-PBE0's was 7%, r²SCAN's 10% and PBEsol's 19%. HSE06's median error in 16 measured quadrupole couplings' sizes was 8%, and 58 of 71 centres had the point group of their source's model. Signs weren't checked, and many of the measured values were read from abstracts or from others' tables. Another 8 measured centres have no finished calculation.", "known_error": "In tests in HSE06 on a few centres, the largest coupling of the atom with the most spin changed by up to 7% in a cell twice as large (5 centres, in SiC, AlN, Si₃N₄ and HfO₂), by up to 3% with a higher cutoff and finer grids (9 centres), and by under 1% when relaxed further (10). In the first two of those tests, weaker couplings changed by up to 11% and 6%. All of those were at the Γ point. For five more centres in smaller cells of InGaZnO₄, In₂O₃ and ZnO, three of them at a mean-value point, the higher cutoff and finer grids changed none by over 4%. In narrower gaps the spin reaches further, and the errors are larger: for Se⁺ in Si, in PBEsol, 512 sites on a mesh changed the nearest Si's coupling by about 20%, and a weaker one by over a factor of two. Each PAW file was tested on a few small radicals or free ions, against all-electron X2C in PySCF in the same functional, with the coupling's operator by our own code. Each isotope below has VASP's error in a for the worst test with s-like spin, and for the worst with pure p or d spin, whose a comes from polarisation alone, where there was such a test. Those errors are percentages of the all-electron HSE06 value, and a positive one lies on the side away from zero. With p or d spin, much of r²SCAN's and PBEsol's difference from HSE06 in a is this error in the core's treatment, so b and the atoms' spins compare the functionals more fairly. The field gradients weren't tested in that way. Quadrupole couplings of B, Zn, Ga, Ge and In may be somewhat off. Searching 61 defects again, with three times the random moves, found a lower state at 7 of their 183 stable charges (4%).", "definitions": "Couplings are for H = S·A·I, with the state's whole spin S, and include the sign of the isotope's magnetic moment. The isotropic part a is the contact term. The axial part b is half of the dipolar principal value of largest size, so an axial tensor has a + 2b along its axis and a − b across it. At g = 2, 28.0 MHz splits a line by 1 mT. Vzz is the electric field gradient's principal value of largest size, and η is |Vxx − Vyy|/|Vzz|. In the methods other than HSE06, b and Vzz are from the principal values whose axes lie nearest to HSE06's. An atom's spin is the net spin, in electrons, of all the space that is nearer to it than to any other atom, so a vacancy's is shared among its neighbours. The parts by angular momentum are those within its PAW sphere, which misses much of a diffuse orbital and can take in some of a neighbour's. Places are in Å from the defect's middle. They and the axes are in the Cartesian frame of the primitive cell below. A small v is a vacancy.", "notes": ["In the search this charge was never the lowest, at any Fermi level in the gap, so it would be seen only out of equilibrium, as after light or irradiation."], "structure_in_HSE06": {"in_words": "One N lies 0.90 Å from a 3-fold site of O, with 1 N at 1.44 Å, 2 Ge at 1.92 to 1.93 Å and 2 O at 2.43 to 2.46 Å. One N lies 0.41 Å from a 3-fold site of O, with 1 N at 1.44 Å, 3 Ge at 1.92 to 2.08 Å and 1 O at 2.40 Å. Those two atoms are 1.44 Å apart.", "atoms_as_element_x_y_z_spin": ["N -0.60 0.18 0.35 0.71", "N 0.60 -0.18 -0.35 0.11", "Ge 0.19 -1.43 1.05 0.00", "Ge -2.06 1.01 -0.58 0.00", "Ge 0.04 -1.20 -1.92 0.02", "Ge 2.27 1.07 -0.45 0.02", "O -0.76 -2.15 -0.45 0.06", "O -0.77 2.45 -0.51 0.02", "O -1.31 0.13 -2.05 0.01"]}, "spin_on_all_atoms_by_element": {"HSE06": {"Ge": 0.04, "N": 0.81, "O": 0.15}, "DD-PBE0": {"Ge": 0.04, "N": 0.81, "O": 0.15}, "r²SCAN": {"Ge": 0.03, "N": 0.79, "O": 0.17}, "PBEsol": {"Ge": 0.04, "N": 0.72, "O": 0.23}}, "isotopes": {"¹⁴N": {"I": "1", "γ/2π_MHz/T": 3.078, "Q_barn": 0.02044, "natural_abundance_percent": 99.632, "tests_on_radicals": {"with s-like spin": {"all_electron_a_in_HSE06_MHz": 127, "VASP's_error_percent": {"HSE06": 2, "r²SCAN": 13, "PBEsol": 5}}, "with pure p spin": {"all_electron_a_in_HSE06_MHz": 26.2, "VASP's_error_percent": {"HSE06": 6, "r²SCAN": 67, "PBEsol": 22}}, "VASP's_error_in_b_in_HSE06_percent": 3}}, "⁷³Ge": {"I": "9/2", "γ/2π_MHz/T": -1.49, "Q_barn": -0.19, "natural_abundance_percent": 7.73, "tests_on_radicals": {"with s-like spin": {"all_electron_a_in_HSE06_MHz": -209, "VASP's_error_percent": {"HSE06": -3, "r²SCAN": -4, "PBEsol": 0}}, "with pure p spin": {"all_electron_a_in_HSE06_MHz": -60.2, "VASP's_error_percent": {"HSE06": -12, "r²SCAN": -18, "PBEsol": 1}}, "VASP's_error_in_b_in_HSE06_percent": -1}}, "¹⁷O": {"I": "5/2", "γ/2π_MHz/T": -5.774, "Q_barn": -0.0256, "natural_abundance_percent": 0.038, "tests_on_radicals": {"with s-like spin": {"all_electron_a_in_HSE06_MHz": -275, "VASP's_error_percent": {"HSE06": 3, "r²SCAN": 15, "PBEsol": 6}}, "with pure p spin": {"all_electron_a_in_HSE06_MHz": -58.8, "VASP's_error_percent": {"HSE06": 5, "r²SCAN": 69, "PBEsol": 19}}, "VASP's_error_in_b_in_HSE06_percent": 2}}}, "about_the_shells": "No symmetry was imposed on the runs. The approximate point group has those of the crystal's operations that keep the nearby atoms within 0.07 Å (0.2 Å in a flexible network, if its bonds match), and the main spins and their couplings within 15%, in HSE06 or on a mesh if one was run. Spins and tensors are averaged over it, since the supercell and its k-point often have less symmetry than the defect. Where they split like nuclei by more than that, the group found is too low. A shell is the nuclei of one element that lie about as far from the defect's middle and whose principal values match within about 5% of the largest, by symmetry or by chance. Its values are their mean, and its place, neighbours and axis are those of one of them. Only the defect's own atoms, those with the most spin and the most strongly coupled are given, and none that lies nearly as close to the defect's image in the next cell. The values are for one frozen structure, whose spin can be gathered on fewer atoms than ESR finds. A real centre that hops or tunnels between like distortions shows their average, and one on another of the host's sites may differ.", "approximate_point_group": "C1", "shells": [{"nucleus": "¹⁴N", "count": 1, "role": "the defect's own and the one with the most spin in HSE06", "place_Å": "-0.60 0.18 0.35", "neighbours": "1 N at 1.44 Å and 2 Ge at 1.92 to 1.93 Å", "spin_on_each_atom": {"HSE06": 0.709, "DD-PBE0": 0.71, "r²SCAN": 0.689, "PBEsol": 0.597}, "spin_in_its_sphere_in_HSE06": {"s": 0.023, "p": 0.492}, "isotropic_a_MHz": {"HSE06": 38.7, "DD-PBE0": 38.4, "r²SCAN": 59.0, "PBEsol": 24.0}, "core's_part_of_a_in_HSE06_MHz": -37.9, "axial_b_MHz": {"HSE06": 37.4, "DD-PBE0": 37.4, "r²SCAN": 37.1, "PBEsol": 31.2}, "principal_values_in_HSE06_MHz": [113, 2.01, 0.59], "axis_of_b_in_HSE06": "0.36 0.87 0.34", "quadrupole_coupling_eQVzz/h_MHz": {"HSE06": -4.5, "DD-PBE0": -4.51, "r²SCAN": -4.44, "PBEsol": -3.94}, "η_in_HSE06": 0.44}, {"nucleus": "¹⁴N", "count": 1, "role": "the defect's own", "place_Å": "0.60 -0.18 -0.35", "from_the_nearest_atom_with_the_most_spin_Å": 1.44, "neighbours": "1 N at 1.44 Å and 3 Ge at 1.92 to 2.08 Å", "spin_on_each_atom": {"HSE06": 0.105, "DD-PBE0": 0.105, "r²SCAN": 0.104, "PBEsol": 0.128}, "spin_in_its_sphere_in_HSE06": {"s": 0.001, "p": 0.06}, "isotropic_a_MHz": {"HSE06": -1.27, "DD-PBE0": -1.35, "r²SCAN": 3.8, "PBEsol": -0.32}, "core's_part_of_a_in_HSE06_MHz": -5.13, "axial_b_MHz": {"HSE06": 6.6, "DD-PBE0": 6.59, "r²SCAN": 6.44, "PBEsol": 7.12}, "principal_values_in_HSE06_MHz": [11.9, -8.37, -7.37], "axis_of_b_in_HSE06": "0.36 0.93 0.00", "quadrupole_coupling_eQVzz/h_MHz": {"HSE06": 4.5, "DD-PBE0": 4.5, "r²SCAN": 4.54, "PBEsol": 3.97}, "η_in_HSE06": 0.6}, {"nucleus": "⁷³Ge", "count": 1, "place_Å": "2.27 1.07 -0.45", "from_the_nearest_atom_with_the_most_spin_Å": 3.11, "neighbours": "5 O at 1.87 to 1.89 Å and 1 N at 2.08 Å", "spin_on_each_atom": {"HSE06": 0.024, "DD-PBE0": 0.024, "r²SCAN": 0.024, "PBEsol": 0.025}, "spin_in_its_sphere_in_HSE06": {"s": 0.007, "p": 0.013, "d": 0.005}, "isotropic_a_MHz": {"HSE06": -22.3, "DD-PBE0": -22.2, "r²SCAN": -25.8, "PBEsol": -28.7}, "axial_b_MHz": {"HSE06": -1.87, "DD-PBE0": -1.87, "r²SCAN": -1.85, "PBEsol": -1.82}, "principal_values_in_HSE06_MHz": [-26.0, -20.5, -20.3], "axis_of_b_in_HSE06": "0.79 0.61 -0.07", "quadrupole_coupling_eQVzz/h_MHz": {"HSE06": 19.7, "DD-PBE0": 19.7, "r²SCAN": 18.0, "PBEsol": 17.6}, "η_in_HSE06": 0.98}, {"nucleus": "⁷³Ge", "count": 1, "place_Å": "0.04 -1.20 -1.92", "from_the_nearest_atom_with_the_most_spin_Å": 2.74, "neighbours": "5 O at 1.86 to 1.94 Å and 1 N at 1.96 Å", "spin_on_each_atom": {"HSE06": 0.015, "DD-PBE0": 0.015, "r²SCAN": 0.015, "PBEsol": 0.014}, "spin_in_its_sphere_in_HSE06": {"s": 0.007, "p": 0.009, "d": 0.003}, "isotropic_a_MHz": {"HSE06": -22.9, "DD-PBE0": -22.8, "r²SCAN": -24.0, "PBEsol": -23.1}, "axial_b_MHz": {"HSE06": -1.36, "DD-PBE0": -1.36, "r²SCAN": -1.29, "PBEsol": -1.15}, "principal_values_in_HSE06_MHz": [-25.6, -21.7, -21.5], "axis_of_b_in_HSE06": "0.36 0.48 0.80", "quadrupole_coupling_eQVzz/h_MHz": {"HSE06": 30.9, "DD-PBE0": 30.9, "r²SCAN": 29.7, "PBEsol": 28.7}, "η_in_HSE06": 0.44}, {"nucleus": "¹⁷O", "count": 1, "place_Å": "-0.76 -2.15 -0.45", "from_the_nearest_atom_with_the_most_spin_Å": 2.46, "neighbours": "3 Ge at 1.87 to 1.92 Å", "spin_on_each_atom": {"HSE06": 0.058, "DD-PBE0": 0.058, "r²SCAN": 0.067, "PBEsol": 0.081}, "spin_in_its_sphere_in_HSE06": {"p": 0.051}, "isotropic_a_MHz": {"HSE06": 1.21, "DD-PBE0": 1.3, "r²SCAN": -3.63, "PBEsol": 1.16}, "core's_part_of_a_in_HSE06_MHz": 8.9, "axial_b_MHz": {"HSE06": -11.0, "DD-PBE0": -11.0, "r²SCAN": -12.3, "PBEsol": -13.8}, "principal_values_in_HSE06_MHz": [-20.7, 12.9, 11.5], "axis_of_b_in_HSE06": "-0.58 0.53 0.62", "quadrupole_coupling_eQVzz/h_MHz": {"HSE06": 7.19, "DD-PBE0": 7.18, "r²SCAN": 6.88, "PBEsol": 6.64}, "η_in_HSE06": 0.13}, {"nucleus": "¹⁷O", "count": 1, "place_Å": "-0.77 2.45 -0.51", "from_the_nearest_atom_with_the_most_spin_Å": 2.43, "neighbours": "3 Ge at 1.85 to 1.93 Å", "spin_on_each_atom": {"HSE06": 0.022, "DD-PBE0": 0.022, "r²SCAN": 0.026, "PBEsol": 0.035}, "spin_in_its_sphere_in_HSE06": {"s": 0.001, "p": 0.018}, "isotropic_a_MHz": {"HSE06": -9.51, "DD-PBE0": -9.49, "r²SCAN": -10.7, "PBEsol": -9.34}, "core's_part_of_a_in_HSE06_MHz": 3.02, "axial_b_MHz": {"HSE06": -4.38, "DD-PBE0": -4.38, "r²SCAN": -5.12, "PBEsol": -6.1}, "principal_values_in_HSE06_MHz": [-18.3, -5.27, -4.97], "axis_of_b_in_HSE06": "-0.22 0.90 -0.38", "quadrupole_coupling_eQVzz/h_MHz": {"HSE06": 7.63, "DD-PBE0": 7.62, "r²SCAN": 7.4, "PBEsol": 7.15}, "η_in_HSE06": 0.1}, {"nucleus": "⁷³Ge", "count": 1, "place_Å": "0.19 -1.43 1.05", "from_the_nearest_atom_with_the_most_spin_Å": 1.92, "neighbours": "4 O at 1.78 to 1.91 Å and 2 N at 1.92 Å", "spin_on_each_atom": {"HSE06": 0.002, "DD-PBE0": 0.002, "r²SCAN": 0.001, "PBEsol": 0.006}, "spin_in_its_sphere_in_HSE06": {"s": -0.005, "p": -0.002, "d": 0.006}, "isotropic_a_MHz": {"HSE06": 15.7, "DD-PBE0": 15.6, "r²SCAN": 15.6, "PBEsol": 11.5}, "axial_b_MHz": {"HSE06": -0.68, "DD-PBE0": -0.68, "r²SCAN": -0.63, "PBEsol": -0.76}, "principal_values_in_HSE06_MHz": [16.4, 16.2, 14.3], "axis_of_b_in_HSE06": "0.85 -0.44 -0.27", "quadrupole_coupling_eQVzz/h_MHz": {"HSE06": -28.6, "DD-PBE0": -28.6, "r²SCAN": -28.4, "PBEsol": -28.2}, "η_in_HSE06": 0.54}, {"nucleus": "⁷³Ge", "count": 1, "place_Å": "-2.06 1.02 -0.58", "from_the_nearest_atom_with_the_most_spin_Å": 1.93, "neighbours": "5 O at 1.84 to 1.93 Å and 1 N at 1.93 Å", "spin_on_each_atom": {"HSE06": -0.005, "DD-PBE0": -0.005, "r²SCAN": -0.006, "PBEsol": -0.004}, "spin_in_its_sphere_in_HSE06": {"s": -0.005, "p": -0.007, "d": 0.001}, "isotropic_a_MHz": {"HSE06": 15.4, "DD-PBE0": 15.3, "r²SCAN": 15.5, "PBEsol": 14.1}, "axial_b_MHz": {"HSE06": 0.39, "DD-PBE0": 0.39, "r²SCAN": 0.45, "PBEsol": 0.29}, "principal_values_in_HSE06_MHz": [16.2, 15.0, 15.0], "axis_of_b_in_HSE06": "0.72 -0.41 0.55", "quadrupole_coupling_eQVzz/h_MHz": {"HSE06": -27.8, "DD-PBE0": -27.8, "r²SCAN": -26.8, "PBEsol": -26.7}, "η_in_HSE06": 0.97}], "agreement_between_methods": {"about": "Each is against HSE06. The overlap is 1 − Σ|s − s′|/Σ(|s| + |s′|) over all atoms, and is 1 where their spins are the same. The counts and the mean are over the shells above that have a principal value of 5 MHz or more in HSE06, and the mean is of the changes' sizes, in the principal value whose axis lies nearest to that of HSE06's largest. DD-PBE0 has nearly HSE06's share of exact exchange in this host, so their agreement is little test.", "DD-PBE0": {"overlap_of_the_atoms'_spins": 1.0, "shells_with_the_same_sign_of_a": "8 of 8", "same_strongest_shell": true, "mean_change_in_the_largest_principal_value_percent": 0}, "r²SCAN": {"overlap_of_the_atoms'_spins": 0.97, "shells_with_the_same_sign_of_a": "6 of 8", "same_strongest_shell": true, "mean_change_in_the_largest_principal_value_percent": 16}, "PBEsol": {"overlap_of_the_atoms'_spins": 0.89, "shells_with_the_same_sign_of_a": "8 of 8", "same_strongest_shell": true, "mean_change_in_the_largest_principal_value_percent": 18}}, "host_crystal": {"space_group": "P4_2/mnm", "primitive_cell_Å": ["0.0000 0.0000 2.8701", "4.4116 0.0000 0.0000", "0.0000 4.4116 0.0000"], "supercell_matrix": [[3, 0, 2], [-3, 2, 0], [-3, 0, 2]], "nearest_image_Å": 12.3}, "run_times": ["a rough start in PBEsol or PBEsol+U, an HSE06 relaxation, and the couplings in HSE06 and then in the three other methods, in VASP (144 atoms): 6,974 s on 16 vCPUs (AMD EPYC)."]}